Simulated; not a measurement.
{"material": "amorphous Ge₄₀Se₆₀", "family": "infrared chalcogenide glasses", "design": {"base": "Se", "second": "Ge", "second_percent": 40, "third": null, "third_percent": 0, "fourth": null, "fourth_percent": 0}, "nominal_atomic_percent": {"Ge": 40.0, "Se": 60.0}, "method": "One cell of this glass, which learned potentials quenched from the melt and DFT then relaxed. One cell's values scatter about the glass's. The melts were cooled under a load, which was chosen to bring six trial glasses near their measured densities. So fast a quench leaves more disorder than a real glass has, and the composition may really crystallise or unmix. VASP then calculated the cells in r²SCAN+rVV10 at one k-point, without spin. A cell counts as relaxed if no force is over 0.15 eV/Å. A learned potential proposes how the ions follow a strain or a field, and directions in which it slides are pinned. That can leave one cell's modulus a fifth too high. The moduli are Voigt's averages, an upper bound. Neighbours are counted within 0.4 Å of the sum of their covalent radii but not across four-membered rings, and their means are over the atoms. The mean bond length averages each kind of bond's median. The formation energy is from the elements' crystals and molecules, whose runs had their own cutoff and k-meshes, with no correction. The electrons' responses are plain r²SCAN's. The spectrum is of independent electrons on a finer mesh, with the empty bands raised by HSE06's shift. Tauc's line is fitted where α is 100,000 to 400,000 per cm. The index is at 1550 nm, from that spectrum alone. The index leaves out the defects' absorption, below the Tauc gap or under 0.25 eV in r²SCAN. A nearly gapless cell's index can be a fifth from the others'.", "check_against_measurements": {"summary": "Against measurements on chalcogenide films and glasses, this method's mean error, and its root-mean-square error in a change, were: density 3% low and 4% (32 cases, and 1 with no value); Young's modulus 14% low and 20% (32 cases); index 7% high and 11% (18 cases); dielectric constant κ 4% high and 24% (8 cases, and 2 with no value); Tauc gap 22% low and 29% (27 cases). Over amorphous materials of all sorts, they were 1% high and 2% for 50 bond lengths, and 1% high and 13% for 53 coordination numbers. Between like materials the Tauc gap did no better than predicting no change. There were too few cases to judge dielectric constant κ. No formation energy or thermal conductivity was compared.", "properties": {"density": {"bar": "met", "least_change_taken_as_resolved": "10%"}, "Young's modulus": {"bar": "missed, with an error in a change of 20%, against a bar of 13% and 44% for predicting no change", "least_change_taken_as_resolved": "22%"}, "refractive index": {"bar": "missed, with an error in a change of 11%, against a bar of 3.5% and 22% for predicting no change", "least_change_taken_as_resolved": "13%"}, "mean bond length": {"bar": "missed, with an error in a change of 2.7% among films, against a bar of 2% and 22% for predicting no change", "least_change_taken_as_resolved": "4%"}, "mean coordination number": {"bar": "missed, with an error in a change of 13% (15% among films), against a bar of 10% and 69% for predicting no change", "least_change_taken_as_resolved": "17%"}}, "failed": {"Tauc gap, between like materials": "an error in a change of 29%, against a bar of 9% and 24% for predicting no change"}}, "atoms_in_the_cell": {"Ge": 40, "Se": 60}, "density_g_per_cm3": 4.52, "youngs_modulus_gpa": 20.519, "mean_coordination": 2.76, "mean_bond_length_angstrom": 2.407, "formation_energy_ev_per_atom": -0.178, "bulk_modulus_gpa": 16.525, "shear_modulus_gpa": 7.935, "failures": [], "structure_from_the_learned_potential": {"cubic_cell_side_angstrom": 14.08, "positions_angstrom": {"Ge": [[12.033, 8.454, 1.814], [8.548, 8.401, 2.377], [1.978, 3.574, 11.418], [10.398, 0.639, 0.646], [0.014, 4.648, 8.648], [8.948, 7.556, 7.78], [6.708, 0.246, 10.911], [0.456, 9.007, 7.534], [7.013, 10.14, 5.22], [10.026, 13.748, 6.147], [8.741, 13.627, 12.296], [1.065, 7.469, 10.836], [7.418, 11.723, 1.388], [2.9, 2.503, 9.207], [6.704, 10.918, 11.923], [9.146, 1.601, 3.958], [0.82, 12.292, 12.299], [12.767, 5.078, 12.132], [11.742, 6.934, 5.447], [6.251, 13.153, 3.313], [7.178, 7.329, 10.231], [12.028, 11.169, 13.574], [1.986, 5.528, 13.948], [2.943, 12.579, 3.294], [5.911, 2.869, 5.085], [3.299, 13.823, 11.167], [10.094, 4.618, 0.664], [13.852, 13.615, 1.865], [11.093, 6.196, 2.35], [3.298, 9.533, 5.315], [9.11, 2.514, 7.276], [6.745, 2.04, 9.179], [11.695, 9.595, 4.833], [3.695, 4.386, 2.737], [2.542, 1.637, 1.794], [4.185, 6.921, 12.262], [12.331, 12.012, 7.608], [11.831, 0.625, 9.209], [7.118, 6.274, 13.841], [1.741, 5.744, 5.059]], "Se": [[13.892, 13.527, 8.383], [3.506, 0.186, 8.865], [6.751, 6.699, 7.994], [11.378, 1.869, 6.964], [5.025, 7.034, 0.481], [0.396, 11.677, 0.545], [8.026, 0.184, 0.442], [5.663, 4.999, 3.791], [13.059, 11.319, 11.292], [4.441, 13.385, 4.901], [2.209, 6.212, 2.381], [10.291, 10.026, 2.544], [2.765, 2.554, 3.98], [8.717, 3.421, 9.397], [1.252, 0.54, 12.051], [10.248, 12.706, 8.538], [1.369, 10.672, 6.153], [13.651, 5.228, 0.22], [3.556, 7.255, 5.749], [0.008, 6.85, 6.57], [10.787, 2.633, 1.902], [8.72, 8.006, 0.021], [1.437, 3.032, 7.395], [12.828, 7.038, 10.723], [5.553, 11.381, 13.919], [12.403, 8.734, 13.627], [2.96, 11.523, 11.609], [9.077, 11.265, 12.225], [11.962, 12.43, 5.305], [6.805, 1.489, 3.069], [5.165, 10.247, 6.666], [10.908, 0.595, 12.41], [0.222, 1.729, 1.15], [9.114, 6.545, 3.676], [13.606, 3.191, 10.916], [10.46, 4.627, 12.396], [3.874, 3.232, 0.643], [4.994, 0.889, 12.417], [10.586, 5.917, 7.341], [12.386, 5.064, 3.969], [6.988, 5.426, 11.618], [1.834, 9.182, 9.41], [2.159, 5.59, 9.818], [12.298, 9.641, 8.014], [6.145, 12.219, 9.979], [3.256, 10.216, 3.008], [8.505, 3.674, 5.263], [9.015, 9.494, 6.38], [13.692, 9.115, 3.3], [0.772, 13.247, 3.993], [7.763, 4.278, 0.848], [11.494, 13.303, 2.229], [5.035, 3.626, 8.814], [8.011, 12.253, 4.792], [1.982, 8.147, 12.91], [6.431, 9.225, 3.043], [9.304, 8.301, 10.035], [5.555, 8.908, 11.025], [3.517, 13.62, 1.228], [7.474, 0.753, 7.281]]}}, "structure_relaxed_by_dft": {"cubic_cell_side_angstrom": 14.108, "positions_angstrom": {"Ge": [[11.987, 8.472, 1.649], [8.529, 8.464, 2.464], [2.013, 3.621, 11.424], [10.573, 0.737, 0.644], [14.065, 4.429, 8.579], [8.835, 7.534, 7.734], [6.868, 0.026, 10.988], [0.286, 9.06, 7.54], [6.979, 10.182, 5.301], [9.987, 13.821, 6.072], [9.021, 13.712, 12.256], [1.042, 7.373, 10.696], [7.519, 11.721, 1.42], [2.916, 2.332, 9.354], [7.203, 10.422, 11.932], [9.219, 1.725, 4.033], [0.906, 12.369, 12.536], [12.758, 5.075, 12.109], [11.657, 6.963, 5.339], [6.298, 13.221, 3.363], [6.829, 7.26, 10.089], [11.932, 11.37, 13.601], [1.891, 5.535, 14.006], [2.991, 12.765, 3.434], [5.91, 2.904, 5.076], [3.485, 13.723, 11.385], [10.099, 4.645, 0.579], [13.945, 13.708, 1.963], [11.064, 6.231, 2.222], [3.241, 9.68, 5.412], [9.048, 2.565, 7.337], [6.762, 1.897, 9.339], [11.983, 9.549, 4.735], [3.707, 4.46, 2.718], [2.635, 1.671, 1.772], [4.144, 6.602, 12.145], [12.22, 12.032, 7.629], [11.638, 0.643, 9.237], [7.08, 6.374, 13.844], [1.788, 5.847, 5.09]], "Se": [[13.713, 13.633, 8.429], [3.625, 0.047, 9.065], [6.72, 6.478, 7.83], [11.324, 1.941, 7.006], [4.973, 7.086, 0.388], [0.478, 11.755, 0.738], [8.271, 0.133, 0.407], [5.673, 5.064, 3.795], [13.168, 11.534, 11.417], [4.517, 13.556, 5.025], [2.163, 6.274, 2.422], [10.356, 10.039, 2.676], [2.77, 2.61, 3.952], [8.693, 3.389, 9.489], [1.49, 0.566, 12.247], [10.081, 12.757, 8.418], [1.167, 10.708, 6.101], [13.554, 5.244, 0.197], [3.577, 7.393, 5.695], [14.057, 6.914, 6.501], [10.9, 2.748, 1.866], [8.706, 8.118, 0.094], [1.413, 2.702, 7.538], [12.825, 6.983, 10.637], [5.902, 11.334, 13.89], [12.24, 8.898, 13.504], [3.006, 11.456, 11.869], [9.587, 11.475, 11.984], [11.906, 12.441, 5.314], [6.913, 1.527, 3.086], [5.135, 10.347, 6.776], [11.128, 0.833, 12.45], [0.289, 1.77, 1.168], [9.132, 6.545, 3.652], [13.661, 3.174, 10.904], [10.427, 4.745, 12.34], [3.952, 3.283, 0.624], [5.221, 0.73, 12.576], [10.63, 6.033, 7.368], [12.358, 5.101, 3.886], [7.001, 5.434, 11.639], [1.755, 9.172, 9.349], [2.106, 5.498, 9.618], [12.204, 9.711, 8.204], [6.362, 12.037, 10.102], [3.254, 10.408, 3.128], [8.436, 3.782, 5.356], [9.027, 9.399, 6.25], [13.774, 8.988, 3.065], [0.848, 13.525, 4.111], [7.766, 4.366, 0.821], [11.587, 13.476, 2.335], [5.039, 3.503, 9.034], [8.015, 12.299, 4.91], [1.956, 7.949, 12.806], [6.395, 9.267, 3.126], [8.916, 8.405, 9.964], [4.99, 8.531, 10.757], [3.646, 13.668, 1.33], [7.429, 0.788, 7.301]]}}, "run_times": ["melt and quench on a learned NEP in LAMMPS, and an anneal on PET-MAD-S 1.6, 6 runs (100 atoms): 774 to 871 s each on 4 vCPUs (AMD EPYC, Intel Xeon).", "r²SCAN+rVV10 relaxation in VASP, 6 runs (100 atoms): 410 to 1,213 s each on 16 vCPUs (AMD EPYC, Intel Xeon).", "r²SCAN response to a field in VASP, 4 runs (100 atoms): 909 to 3,490 s each on 16 vCPUs (AMD EPYC, Intel Xeon).", "r²SCAN+rVV10 force constants in VASP, 4 runs (100 atoms): 427 to 742 s each on 16 vCPUs (AMD EPYC, Intel Xeon).", "r²SCAN+rVV10 elastic constants in VASP, 6 runs (100 atoms): 644 to 2,364 s each on 16 vCPUs (AMD EPYC, Intel Xeon).", "HSE06 levels in VASP, 4 runs (100 atoms): 181 to 262 s each on 16 vCPUs (AMD EPYC, Intel Xeon).", "r²SCAN optical spectrum in VASP, 4 runs (100 atoms): 479 to 641 s each on 16 vCPUs (AMD EPYC, Intel Xeon)."]}